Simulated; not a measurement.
{"step": "SiH3OCH(CH2N(CH3)2)(CH3)* → SiH2OCH(CH2N(CH3)2)(CH3)* + H*", "face": "δ-Ni₂Si(100)", "about": "Part of a network of reactions for the thermal atomic layer deposition of Ni2Si on itself. The slab was cut from the crystal at rev-vdW-DF2's lattice (a = 5.016, b = 3.715, c = 7.040 Å), and is 6.9 Å thick, with its lowest 44% of atoms held and Ni outermost. In rev-vdW-DF2 it had the lowest surface energy, by only 1 to 3%, of 57 endings of 9 low-index faces that aren't polar, each in its smallest cell, at chemical potentials midway between those of the film's equilibria with its two neighbouring solids. In rev-vdW-DF2's tests of this slab with Cl, CO and an adatom, a finer k-mesh than the energies' moved an energy of adsorption by up to 0.007 eV (0.5%), a wider cell (where the site was the same) by 0.009 eV (0.7%), and more held layers by 0.07 eV (5.0%), where the percentages are of those energies' mean size. The film is taken to be this form of the crystal, though it may grow in another, or be amorphous.", "method": "Plane-wave PAW DFT in our DFT code. rev-vdW-DF2 made the structures and vibrations, from starts that learned potentials proposed, and r²SCAN+rVV10, optB88-vdW and RPBE are single points on those structures. optB88-vdW is close kin to rev-vdW-DF2, so their agreement shows little, and RPBE has no dispersion, so it binds large fragments too weakly. A star marks what is adsorbed. Each fragment is alone in its cell on a clean face, where a film that grows is crowded and rough. Energies are electronic, with no zero-point energy unless they say so. The slab is Ni48Si24, with its lowest 32 atoms held, in a cell of 1.05 nm² by 25 Å, with a dipole correction. Its k-mesh is 2×2 shifted for structures and 3×3 for energies, which are extrapolated from a Gaussian smearing of 0.2 eV. Each energy had a search for lower electronic states. rev-vdW-DF2's also tested for a magnet, and the other methods have spin only where it found one. Wavenumbers are with the slab held still, so by the reduced mass the stretch of a bond to one of its atoms is too low, by up to about half where that atom is much the lighter. Reactants and products are each at their lowest found, and apart, from runs that aren't among those timed here. For a metal complex that any cycle doses, a whole silane, H2, O2, O3 and N2O, that is only among the forms in which it lands from the gas. Free molecules and solids were relaxed in rev-vdW-DF2 too, in cells and meshes of their own, and each method has one cutoff for them and the slab. Atoms count as bonded within 1.22 times the sum of their covalent radii plus 0.1 Å, and hollows of different stacking aren't told apart.", "search": "The learned potential PET-MAD began 18 scans and 40 guesses with the bonds half made, and refined the lowest, which it also tried at 24 other places. Another learned potential climbed from 32 copies of the lowest tops. DFT tried 3 of the lowest paths, and a lower one may exist. Moves between sites and conformers are taken to be faster than the step. One calculator jumped between all these structures, which is the likely cause of any warning on its trajectory's energy.", "known_errors": ["Against 15 barriers of small molecules on Ru, Rh, Ir and NiAl, derived from measurements (three are those of functionals that match molecular beams, one of them RPBE), the mean absolute error was 0.41 eV (46% of the mean size) in rev-vdW-DF2, 0.50 (55%) in r²SCAN+rVV10, 0.35 (39%) in optB88-vdW and 0.16 (18%) in RPBE. On average rev-vdW-DF2 put the 7 from the gas 0.56 eV (77%) too low, the 5 splittings on the surface 0.29 eV (31%) too low and the 3 recombinations 0.28 eV (22%) too high. In rev-vdW-DF2, 29 differences between them of over 0.2 eV (0.87 on average) were 58% off, and 86% had the right sign. So rev-vdW-DF2 missed our pass mark (0.2 eV and 25%, with differences under 50% off and 85% right in sign). RPBE met it. Trends between faces are barely tested. No measured case had a halogen, a precursor or a large ligand, or was on Mo or a silicide.", "A random 162 steps were searched again on PET-MAD alone, about three times as hard and from another seed. In rev-vdW-DF2 its top was over 0.1 eV lower (about 14% of a typical barrier) in 24, and that much higher in 11. Only 10 of the lower ones were converged saddles that lead to the products, and those were at most 0.5 eV lower.", "As a test of the program alone, VASP made r²SCAN+rVV10 single points on the same structures for 1099 steps of smaller fragments without spin. Its barriers differed from our DFT code's by a mean 0.004 eV (0.6% of their mean size), and by at most 0.03."], "outcome": "The top is a saddle that was converged on DFT's forces, with a negative curvature along its mode. DFT relaxations from its two sides gave the structures before and after it. Those could stop at 0.05 eV/Å, so either may be a shelf and no true minimum.", "top_above_the_reactants_eV": {"rev-vdW-DF2": 0.01, "r²SCAN+rVV10": 0.01, "optB88-vdW": 0.03, "RPBE": 0.03, "range": "0.02 eV, of values near zero (0.02 eV without RPBE)"}, "top_above_the_free_molecule_eV": {"rev-vdW-DF2": -3.07, "r²SCAN+rVV10": -3.52, "optB88-vdW": -3.01, "RPBE": -1.45, "range": "2.07 eV, 75% of their mean size (0.51 eV without RPBE)", "signs": "agree"}, "reaction_energy_eV": {"rev-vdW-DF2": -0.07, "r²SCAN+rVV10": -0.07, "optB88-vdW": -0.02, "RPBE": -0.01, "range": "0.06 eV, of values near zero (0.05 eV without RPBE)", "signs": "too near zero to tell"}, "rates": {"about": "By transition-state theory, at kT/h over the highest in free energy of the top and the two sides, with no tunnelling, diffusion or count of equivalent paths. Where two fragments meet, a constant is per site, and is to be multiplied by both coverages. The adsorbate's atoms vibrate harmonically on a rigid slab, with imaginary modes and those under 50 cm⁻¹ raised to that, which understates the entropy of what is loosely bound.", "°C": [200, 300, 400], "forward": {"rev-vdW-DF2_zero_point_change_to_the_top_eV": -0.04, "rev-vdW-DF2_prefactor_over_the_top_at_300_°C_per_s": "8.0e+12", "log10_rate_constant_per_s": {"rev-vdW-DF2": [13.0, 13.1, 13.1], "r²SCAN+rVV10": [13.0, 13.1, 13.1], "optB88-vdW": [13.0, 13.0, 13.1], "RPBE": [13.0, 13.0, 13.0], "range": [0.0, 0.1, 0.1], "range_without_RPBE": [0.0, 0.1, 0.0]}}, "backward": {"rev-vdW-DF2_zero_point_change_to_the_top_eV": -0.01, "rev-vdW-DF2_prefactor_over_the_top_at_300_°C_per_s": "6.5e+12", "log10_rate_constant_per_s": {"rev-vdW-DF2": [11.9, 12.2, 12.3], "r²SCAN+rVV10": [11.9, 12.1, 12.3], "optB88-vdW": [12.4, 12.6, 12.6], "RPBE": [12.5, 12.6, 12.6], "range": [0.6, 0.5, 0.3], "range_without_RPBE": [0.5, 0.5, 0.3]}}, "from_the_gas": {"about": "Of an ideal gas that is trapped at every collision, and then either leaves or takes this step, on 15 sites a nm².", "collisions_per_site_and_s_at_10_Pa": [7000.0, 6400.0, 5900.0], "log10_chance_per_collision": {"rev-vdW-DF2": [0.0, 0.0, 0.0], "r²SCAN+rVV10": [0.0, 0.0, 0.0], "optB88-vdW": [0.0, 0.0, 0.0], "RPBE": [0.0, 0.0, 0.0], "range": [0.0, 0.0, 0.0], "range_without_RPBE": [0.0, 0.0, 0.0]}}}, "in_rev-vdW-DF2": {"apart": {"SiH3OCH(CH2N(CH3)2)(CH3)*": "N to 1 Ni; Si to 2 Ni; H to 1 Ni (×2)", "SiH2OCH(CH2N(CH3)2)(CH3)*": "N to 1 Ni; Si to 2 Ni; H to 1 Ni", "H*": "H to 2 Ni"}, "along_the_path": {"before": {"eV_against_the_top_on_the_structures_mesh": -0.02, "parting_Si20–H21_Å": 1.81, "bonded": "N to 1 Ni; Si to 2 Ni; H to 1 Ni (×2)"}, "top": {"eV_against_the_top_on_the_structures_mesh": 0.0, "parting_Si20–H21_Å": 2.11, "bonded": "N to 1 Ni; Si to 2 Ni; H to 1 Ni (×2)"}, "after": {"eV_against_the_top_on_the_structures_mesh": -0.01, "parting_Si20–H21_Å": 2.37, "bonded": "N to 1 Ni; Si to 2 Ni; H to 1 Ni and 1 Si; H to 1 Ni"}}, "at_the_top": {"bonds_to_the_slab_Å": {"N10–Ni(s)": [2.06], "Si20–Ni(s)": [2.26, 2.26], "H21–Ni(s)": [1.53], "H23–Ni(s)": [1.57]}, "own_bonds_Å": {"C1–C5": 1.52, "C5–C7": 1.52, "C7–N10": 1.5, "N10–C11": 1.49, "N10–C15": 1.49, "C5–O19": 1.43, "O19–Si20": 1.67, "Si20–H22": 1.49, "Si20–H23": 1.73}, "bader_charge_e": 0.06, "bader_charges_e": {"C1": 0.02, "C5": 0.5, "C7": 0.29, "N10": -0.91, "C11": 0.29, "C15": 0.29, "O19": -1.35, "Si20": 2.12}, "work_function_eV": {"clean": 4.95, "with_it": 4.12}, "d_band_centre_of_the_bonded_atoms_when_clean_eV": -1.43, "largest_move_of_a_slab_atom_Å": 0.43, "wavenumbers_cm-1": "319i 59 66 88 112 159 177 194 208 229 239 250 271 304 324 336 344 424 445 470 512 526 540 679 691 805 826 881 904 952 972 996 1025 1058 1079 1090 1124 1139 1168 1205 1257 1282 1332 1350 1363 1385 1399 1416 1419 1425 1432 1438 1441 1445 1630 1714 2144 2764 2886 2893 2904 2939 2963 2982 3008 3012 3015 3029 3100", "structure_Å": "C1 0.00 0.00 3.15; H2 -0.13 -0.03 4.24; H3 1.01 -0.36 2.89; H4 -0.08 1.04 2.81; C5 -1.07 -0.84 2.46; H6 -0.90 -0.78 1.36; C7 -0.94 -2.30 2.86; H8 0.10 -2.59 2.65; H9 -1.12 -2.40 3.95; N10 -1.80 -3.31 2.16; C11 -3.19 -3.26 2.68; H12 -3.76 -4.09 2.24; H13 -3.67 -2.32 2.41; H14 -3.18 -3.37 3.78; C15 -1.26 -4.65 2.52; H16 -0.23 -4.75 2.14; H17 -1.26 -4.77 3.62; H18 -1.88 -5.43 2.07; O19 -2.36 -0.30 2.77; Si20 -3.42 0.48 1.76; H21 -2.08 1.90 0.95; H22 -4.09 1.45 2.67; H23 -4.72 -0.66 1.65; Ni(s) -1.81 -3.14 0.10; Ni(s) -2.72 1.21 -0.26; Ni(s) -4.48 -0.62 0.10"}}, "doubts": ["Some of these results are doubtful; see the notes after them."], "notes_on_the_results": {"doubts": ["On PET-MAD the molecule broke as it landed in 22 of 112 tries, so it probably also has a faster way to split than this one."]}, "run_times": ["a search for a fragment's poses with the learned potential PET-MAD (95 atoms): 1,350 s on 16 vCPUs (AMD EPYC).", "a search for a step's saddles with the learned potential PET-MAD (95 atoms): 867 s on 16 vCPUs (AMD EPYC).", "rev-vdW-DF2 search for a saddle and its ends in our DFT code, with the learned potential PET-MAD choosing the steps, 2 runs (95 atoms): 681 to 735 s each on 16 vCPUs (AMD EPYC, Intel Xeon).", "rev-vdW-DF2 relaxation of a slab in our DFT code (72 atoms): 23 s on 16 vCPUs (AMD EPYC).", "rev-vdW-DF2 single point on a slab in our DFT code, with a search for lower electronic states, 3 runs (72 to 95 atoms): 17 to 292 s each on 16 vCPUs (AMD EPYC).", "r²SCAN+rVV10 single point on a slab in our DFT code, with a search for lower electronic states, 2 runs (72 to 95 atoms): 100 to 139 s each on 16 vCPUs (AMD EPYC).", "optB88-vdW single point on a slab in our DFT code, with a search for lower electronic states, 2 runs (72 to 95 atoms): 37 to 63 s each on 16 vCPUs (AMD EPYC).", "RPBE single point on a slab in our DFT code, with a search for lower electronic states, 2 runs (72 to 95 atoms): 30 to 39 s each on 16 vCPUs (AMD EPYC).", "searches for saddles and their ends with a learned potential, and not DFT (95 atoms): 24 s on one shared H100.", "rev-vdW-DF2 force constants of an adsorbate by finite differences in our DFT code, 4 runs (95 atoms): 497 to 1,185 s each on 16 vCPUs (AMD EPYC, Intel Xeon)."]}